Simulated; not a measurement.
{"formula": "CaTa2O6", "space_group": "P-31m", "property": "spin–orbit splittings at the band edges", "method": {"name": "r²SCAN with spin–orbit coupling", "program": "dft", "known_error": "In our tests on 11 semiconductors with no atom heavier than tellurium, r²SCAN's split-off energies were typically 5% under the measured ones (in Carrier and Wei, arXiv:cond-mat/0403409), while its gaps are usually too narrow, and its spin splittings have had only one test against measurement (Sakano et al., arXiv:1205.3005)."}, "notes": ["The bands, and so the gap, were made self-consistent with spin–orbit coupling, with no atom moved.", "The crystal has an inversion, which with time reversal keeps every level twofold, so no band's spins are split.", "Coordinates of k are in the reciprocal axes of the conventional cell.", "The remaining notes are on the crystal's structure and ground state.", "In a wide-gap oxide of Ti, V, Nb, Ta, Mo or W, the gap in r²SCAN is typically 0 to 15% below the measured edge of absorption, by our tests."], "values": {"r²SCAN_gap_without_the_coupling_eV": 4.75, "r²SCAN_gap_with_the_coupling_eV": 4.73, "valence_top_at": "near k = (0.37, 0, 0)", "conduction_bottom_at": "M", "valence_spin_splitting_meV": 0, "valence_spin_splitting_coefficient_α_eV_Å": 0, "conduction_spin_splitting_meV": 0, "conduction_spin_splitting_coefficient_α_eV_Å": 0}, "measured": ["Measured on CaTa2O6 (phase not stated): band gap 4.0 eV."], "structure": {"cell": {"a": 5.277, "c": 4.96}, "sites": [["Ca", "1a", 0, 0, 0], ["Ta", "2d", "1/3", "2/3", 0.5], ["O", "6k", 0.37, 0, 0.283]], "relaxed_in": "r²SCAN", "starting_structure": "a calculated one from the Alexandria database"}, "ground_state": {"method": "r²SCAN", "program": "dft", "energy_above_hull_meV_per_atom": 46, "magnetic_order": "none"}, "notes_on_the_results": {"notes": ["Without the coupling, neither edge is a threefold level that lies clear of the other bands, so no split-off energy is given.", "The remaining notes are on the crystal's structure and ground state.", "The crystal lies 46 meV per atom above another structure of this formula, a measured one (COD 9012587) in space group Pnma."]}, "run_times": {"this_property": ["r²SCAN+SOC single point with band energies (9 atoms, 96 k-points, with a search for the band edges over many further k-points): 9 s on 16 vCPUs (AMD EPYC)."]}}